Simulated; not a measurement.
{"formula": "Cs3La2DyS6", "space_group": "C2/m", "property": "band gap", "method": {"name": "HSE06, without phonons or spin–orbit coupling", "program": "our DFT code", "known_error": "In our tests on six semiconductors with 4f electrons in the core, HSE06's gap was narrower than the measured one, mostly an edge of absorption, by 0.35 eV on average and by up to 0.6."}, "notes": ["HSE06's band edges were sought on its k-mesh, at points where the ground state's bands lie at or near their edges, and where its own levels pointed to a narrower gap. So a place that symmetry doesn't fix is usually taken from those bands, and is only rough.", "Real 4f levels can lie within the gap, and absorb light below it.", "Coordinates of k are in the reciprocal axes of the conventional cell.", "The remaining notes are on the crystal's structure and ground state.", "Dy is calculated as trivalent, with its 4f electrons held in the core, so their moment and levels are left out. Its PAW file is pslibrary's, regenerated with an added f projector that was set by agreement with VASP."], "values": {"band_gap_eV": 3.22, "gap_type": "indirect", "valence_top_at": "Γ", "conduction_bottom_at": "zone-boundary point k = (0, 1, 0)", "least_direct_gap_eV": 3.39, "least_direct_gap_at": "near k = (0.5, 0.39, −0.5)"}, "structure": {"cell": {"a": 7.316, "b": 12.671, "c": 8.392, "beta": 106.89}, "sites": [["Cs", "2a", 0, 0, 0], ["Cs", "4g", 0, 0.3316, 0], ["La", "4h", 0, 0.1665, 0.5], ["Dy", "2d", 0, 0.5, 0.5], ["S", "4i", 0.2423, 0, 0.6876], ["S", "8j", 0.2224, 0.3399, 0.6866]], "relaxed_in": "r²SCAN+rVV10", "starting_structure": "a calculated one from the Alexandria database"}, "ground_state": {"method": "r²SCAN+rVV10", "program": "our DFT code", "energy_above_hull_meV_per_atom": 9, "band_gap_eV": 2.65, "magnetic_order_without_4f_moments": "none"}, "run_times": {"this_property": ["Our DFT code, HSE06 single point with band energies (12 atoms, 30 k-points, bands at 7 k-points): 5.0 min on 16 vCPUs (Intel Xeon)."]}}